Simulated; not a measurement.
{"formula": "Y4Ni3C5", "space_group": "C2/m", "property": "relaxed structure and formation energy", "method": {"name": "r²SCAN", "program": "dft", "known_error": "On alloys and other crystals with few anions or none in our tests, it missed measured formation enthalpies by 0.05 eV per atom and volumes by 1.5% on average. Its competing phases and elements may have used any of our builds. Put on one zero, their energies agreed within 0.13 meV per atom in nine of ten, but about one magnetic run in fifty ended in another state."}, "notes": ["A learned potential took the relaxation's first steps, and DFT finished it. No distortion of lower symmetry was looked for, except any that an order of spins or orbitals brings, so the crystal may be unstable against one.", "The hull is built from a list of measured and predicted phases of these elements, in the same method. Most of those were relaxed by a learned potential and then loosely by DFT, which in a few left the potential's cell as it was.", "In our tests the cohesive energies of 22 transition metals missed by 0.4 eV per atom on average, and a compound carries its elements' errors in proportion.", "The states at the Fermi level are averaged over about 0.1 eV.", "A label such as Y1 counts that element's sites, in the structure's order.", "The formation energy is relative to hcp Y (ferromagnetic in r²SCAN, unlike the real metal; the moments lower that metal by about 40 meV per Y atom), ferromagnetic fcc Ni and graphite.", "Our list of phases has no other structure of this formula, so none was compared."], "structure": {"cell": {"a": 11.337, "b": 3.668, "c": 9.235, "beta": 114.14}, "sites": [["Y", "4i", 0.1053, 0, 0.4086], ["Y", "4i", 0.2588, 0, 0.8305], ["Ni", "2a", 0, 0, 0], ["Ni", "4i", 0.4499, 0, 0.1646], ["C", "2b", 0, 0.5, 0], ["C", "4i", 0.3014, 0, 0.3805], ["C", "4i", 0.3961, 0, 0.3269]], "relaxed_in": "r²SCAN", "before_relaxation": {"source": "a calculated one from the Alexandria database", "space_group": "C2/m", "cell": {"a": 11.383, "b": 3.687, "c": 9.282, "beta": 114.35}, "sites": [["Y", "4i", 0.1052, 0, 0.4092], ["Y", "4i", 0.2592, 0, 0.8303], ["Ni", "2a", 0, 0, 0], ["Ni", "4i", 0.4497, 0, 0.1654], ["C", "2b", 0, 0.5, 0], ["C", "4i", 0.3008, 0, 0.381], ["C", "4i", 0.3964, 0, 0.329]]}}, "values": {"formation_energy_eV_per_atom": -0.419, "energy_above_hull_meV_per_atom": 48, "cohesive_energy_eV_per_atom": 6.13, "band_gap_eV": 0.0, "states_at_fermi_level_per_eV_per_atom": 0.44, "unenhanced_sommerfeld_coefficient_mJ_per_K2_per_mol_of_atoms": 1.04, "density_g_per_cm3": 5.61, "volume_Å3_per_atom": 14.6, "magnetic_order": "none", "dimensions_of_bonding": 3, "is_polar": false, "nearest_neighbours_Å": {"C–C": 1.35, "Ni–C": 1.83, "Y–C": 2.34}, "neighbours": {"Y1": "7 C at 2.34 to 3.06 Å, 2 Ni at 2.88 Å and 8 Y at 3.44 to 3.67 Å [1 more C at 3.67 Å]", "Y2": "5 C (3 at 2.54 and 2 at 2.56 Å), 6 Ni at 2.96 to 3.29 Å and 8 Y at 3.56 to 3.80 Å", "Ni1": "2 C at 1.83 Å (180° apart), 4 Ni at 2.59 Å and 4 Y at 3.13 Å", "Ni2": "2 C at 1.83 Å (179° apart), 2 Ni at 2.59 Å and 5 Y (2 at 2.88, 1 at 2.96 and 2 at 3.01 Å)", "C1": "4 Ni at 1.83 Å and 2 Y at 2.54 Å", "C2": "1 C at 1.35 Å and 5 Y (1 at 2.34, 2 at 2.56 and 2 at 2.57 Å)", "C3": "1 C at 1.35 Å, 1 Ni at 1.83 Å (C–C–Ni 151°) and 4 Y (2 at 2.54 and 2 at 2.84 Å)"}, "lowest_mixture_of_other_formulas": [{"formula": "Y4Ni2C5", "space_group": "Pmm2", "share_of_atoms": 0.458, "formation_energy_eV_per_atom": -0.471, "structure_is_by_analogy": true}, {"formula": "YNiC", "space_group": "P4_2/mmc", "share_of_atoms": 0.375, "formation_energy_eV_per_atom": -0.474, "structure_is_by_analogy": true}, {"formula": "YNiC2", "space_group": "Amm2", "share_of_atoms": 0.167, "formation_energy_eV_per_atom": -0.437, "structure_is_from": "the Materials Project"}], "energy_above_that_mixture_meV_per_atom": 48}, "notes_on_the_results": {"notes": ["Through its 7 C, Y1 shares faces with 4 Y, edges with 7 Y, and corners with 4 Y. Through its 5 C, Y2 shares a face with 1 Y, edges with 5 Y, and corners with 5 Y (Y–C–Y 97 to 180°). That count leaves out Ni.", "The relaxed crystal is itself among the listed phases, one from Alexandria.", "No lower state came from starting with parallel or opposed spins."]}, "run_times": {"relaxation_and_ground_state": ["The learned potential PET-OMat, first guess at the structure, which DFT may not use (12 atoms): 10 s on 4 vCPUs (AMD EPYC).", "r²SCAN single point, 5 runs (12 atoms): from 12 s (200 k-points, light settings) to 17 s (240 k-points, light settings) on 4 vCPUs (AMD EPYC), summing to 77 s.", "r²SCAN single point, 10 runs: from 10 s (12 atoms, 525 k-points) to 28 s (24 atoms, 100 k-points, spin-polarised, light settings) on 16 vCPUs (AMD EPYC), summing to 2.9 min.", "r²SCAN relaxation (12 atoms, 240 k-points, 5 steps): 16 s on 16 vCPUs (AMD EPYC).", "r²SCAN single point with band energies (12 atoms, 288 k-points, bands at 368 k-points): 16 s on 16 vCPUs (AMD EPYC).", "Together these used 61 vCPU-minutes."]}}